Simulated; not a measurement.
{"material": "amorphous SiO₂/largely crystalline HfO₂ with an oxide layer of 75% Ta and 25% Ga", "family": "dipole layers between amorphous silica and largely crystalline hafnia", "design": {"dopant": "Ga", "codopant": "Ta", "share": 75}, "added_cations_1e14_per_cm2": {"Ga": 1.81, "Ta": 5.44}, "method": "Learned potentials made this structure. NEP89 quenched the two films, and PET-MAD relaxed them, and then, with every mass set to 25 u, melted the middle of the stack at 5000 K, held it at 3200 K for 4.5 ps, cooled it to 1400 K in 9 ps and then to 100 K, and relaxed it. r²SCAN at 500 eV (PAW, Γ point, dipole correction) then relaxed it for up to 12 steps, towards 0.12 eV/Å. Atoms tagged 0 stayed where the potentials put them, and those tagged 2 moved as one body. The undoped stacks' and crystalline oxides' values were calculated beforehand in the DFT code, with the same PAW files. A threshold shift is the vacuum step of a blank, which is the same stack with a layer of HfO₂, less this stack's.", "check_against_measurements": "This method missed its check: for six elements, differences between mean shifts were 0.32 V off, where 0.25 was allowed and predicting no change gives 0.44. That supports a large change's direction, and not its size. The other quantities are unchecked. No measured shift was compared for Ga.", "limits": "There is no silicon channel, gate metal or fixed charge, and the layer was put at the interface by hand. The potentials have no explicit long-range electrostatics. PET-MAD's energies favour large dipoles more than r²SCAN's do, so it probably exaggerates differences between layers. The slab's free faces can set its gap. The melt's height is fixed by an assumed volume for each oxide, which the added thickness mostly repeats.", "note": "This is one small glass. Its step scatters from glass to glass by 0.6 to 1.2 V, depending on the layer, so only the mean of many is a prediction. A state's shares are as the DFT code divides it among the atoms, and another division would give other shares.", "zero_of_the_shifts": "The blank only adds HfO₂ to HfO₂, which should shift nothing, yet its vacuum step lies 0.26 ± 0.05 V from that of the stack with no layer, for an unknown cause. So the zero of these shifts is unsure by about that much, and those from the blank were mostly more negative than the measured ones. This layer's mean shift is negative from the blank and positive from the stack with no layer, so the calculation doesn't show which way it moves a threshold.", "threshold_shift_of_all_cells_V": {"mean": -0.124, "standard_error": 0.075, "cells": 127, "mean_from_the_stack_with_no_layer": 0.145}, "r2SCAN": {"vacuum_step_hafnia_less_silica_eV": -0.347, "slab_gap_eV": 3.999, "highest_filled_state_shares": {"Si": 0.0, "O": 0.96, "Hf": 0.04, "Ta": 0.0, "Ga": 0.0}, "lowest_empty_state_shares": {"Si": 0.01, "O": 0.38, "Hf": 0.06, "Ta": 0.53, "Ga": 0.01}, "threshold_shift_V": -0.049, "largest_force_left_eV_per_angstrom": 0.108, "dopants": {"Ga": {"effective_coordination_number": 3.91, "oxygen_bond_angstrom": 1.828, "share_of_its_oxygens_on_Si": 0.14, "share_of_its_oxygens_on_Hf": 0.57}, "Ta": {"effective_coordination_number": 4.95, "oxygen_bond_angstrom": 1.929, "share_of_its_oxygens_on_Si": 0.25, "share_of_its_oxygens_on_Hf": 0.46}}, "Si_O_Si_bridges": 41, "oxygens_on_one_Si": 14, "O_O_bonds": 0}, "structure_from_the_learned_potentials": {"cell_angstrom": [10.5, 10.5, 30.0], "elements": "Si O O Si Si Si Si O O Si Si O Si O O O O O O Si O O Si O O O O Si O Si O Si O O O O O O Si O O O Si O Si O Si Si O Si O Si Si O O Si O O O O O O O Si O Si O O O O O O O O O O Hf O O O O O O Hf Hf O Hf Hf Hf Hf O Hf O O Hf Hf Hf O O O O O O Hf Hf O O O O O O O Hf O O Hf O O O O O Hf O Hf O O O O O O O Hf O Hf O Hf Hf O O O Hf O Hf Hf Ta O O O Ga O O O Ta O O O O Ta O O O Ta O O O Ga O Ta Ta O", "tags": "11100111110010101000110110011010100010101011100001110010100110110111010111121121121111111211121121112122112111212211122121112212122112112111221111111111111111111111111111", "positions_angstrom": [[1.107, 0.813, 13.972], [4.56, 4.677, 10.481], [2.987, 8.152, 11.193], [3.596, 3.694, 6.431], [5.059, 10.08, 8.25], [5.2, 2.952, 13.644], [8.713, 8.727, 17.27], [9.215, 10.313, 12.187], [8.789, 5.034, 12.627], [1.562, 7.421, 11.477], [6.963, 6.134, 8.018], [6.933, 4.547, 8.308], [9.542, 9.394, 10.889], [4.485, 0.013, 5.04], [4.017, 5.799, 12.813], [4.47, 0.942, 7.554], [2.383, 4.892, 15.079], [0.477, 1.61, 7.698], [4.698, 9.013, 7.103], [1.615, 8.083, 6.889], [2.444, 9.963, 18.437], [10.173, 5.774, 9.162], [4.222, 6.594, 6.383], [10.472, 3.858, 11.091], [7.958, 3.847, 10.44], [10.227, 4.294, 7.04], [6.672, 10.283, 8.417], [4.142, 9.265, 11.014], [3.864, 2.518, 12.882], [5.058, 1.201, 6.037], [8.69, 3.844, 15.099], [3.952, 9.093, 5.639], [9.878, 10.288, 9.53], [4.401, 7.62, 5.103], [2.312, 8.982, 5.68], [0.42, 6.954, 6.817], [2.784, 4.477, 17.766], [8.428, 6.353, 7.315], [4.317, 3.328, 9.551], [5.656, 6.439, 7.126], [0.344, 8.397, 11.091], [4.059, 3.789, 7.978], [3.112, 1.551, 11.83], [3.283, 2.304, 10.371], [7.183, 3.246, 9.188], [4.502, 2.638, 5.586], [7.608, 0.792, 7.518], [0.862, 3.185, 7.515], [8.03, 2.126, 8.389], [6.809, 7.673, 10.762], [1.618, 1.287, 12.459], [0.689, 4.826, 10.01], [9.959, 5.845, 7.556], [2.048, 3.235, 6.414], [8.245, 8.39, 10.79], [10.395, 0.1, 7.951], [6.705, 7.126, 9.255], [1.39, 3.783, 8.941], [3.802, 5.15, 5.782], [4.129, 9.773, 9.494], [3.869, 0.098, 11.904], [8.996, 0.065, 7.089], [1.491, 7.135, 13.12], [5.232, 5.26, 11.848], [0.916, 9.347, 7.69], [8.959, 3.74, 11.683], [5.761, 2.569, 9.592], [4.124, 8.26, 13.973], [6.688, 1.162, 6.202], [1.606, 5.947, 10.769], [2.917, 7.122, 7.298], [6.402, 6.36, 11.663], [7.148, 1.846, 20.312], [1.75, 2.007, 18.273], [0.045, 5.408, 20.087], [6.909, 0.296, 24.96], [5.948, 1.942, 16.256], [2.186, 1.427, 15.021], [8.839, 6.072, 23.32], [9.121, 3.63, 17.748], [9.942, 0.981, 17.493], [10.103, 4.032, 22.578], [5.643, 8.718, 11.232], [7.866, 3.532, 19.382], [9.513, 6.812, 19.133], [6.884, 6.045, 15.039], [3.389, 1.081, 19.164], [5.935, 6.436, 20.117], [0.383, 2.405, 21.628], [5.437, 5.872, 23.829], [9.369, 7.52, 21.117], [5.796, 2.419, 21.917], [5.398, 0.29, 18.783], [3.75, 9.464, 23.788], [7.289, 10.34, 20.173], [0.004, 5.942, 22.051], [7.776, 7.65, 22.614], [0.399, 5.77, 17.747], [4.149, 2.292, 17.522], [4.946, 0.212, 15.852], [6.821, 4.874, 24.803], [6.158, 4.109, 20.345], [0.541, 7.573, 23.084], [5.669, 9.915, 23.769], [3.063, 8.517, 19.879], [6.916, 8.392, 20.825], [7.583, 2.739, 22.87], [3.76, 7.644, 21.508], [6.355, 6.181, 22.072], [3.721, 10.334, 20.842], [2.161, 2.535, 22.704], [9.226, 9.008, 15.756], [2.913, 0.607, 22.532], [6.235, 7.943, 23.94], [1.103, 8.694, 20.341], [2.65, 2.978, 16.155], [4.186, 2.537, 20.455], [6.554, 0.328, 22.152], [4.795, 4.159, 22.806], [9.277, 10.276, 20.288], [3.683, 6.604, 24.332], [3.096, 4.224, 21.653], [9.125, 7.505, 13.454], [0.479, 0.006, 18.946], [8.718, 9.33, 23.231], [10.062, 0.864, 22.675], [7.854, 1.35, 15.826], [9.074, 2.459, 24.909], [7.591, 9.684, 18.048], [2.01, 5.698, 22.297], [4.63, 1.35, 23.356], [0.627, 3.788, 18.677], [5.968, 8.314, 16.313], [8.351, 0.988, 23.79], [4.054, 5.331, 20.173], [10.398, 9.334, 21.95], [8.475, 4.115, 24.005], [5.666, 5.596, 18.082], [1.388, 0.866, 20.617], [1.688, 3.572, 20.386], [2.633, 7.731, 23.087], [1.628, 9.662, 22.836], [8.258, 0.885, 13.587], [4.737, 3.952, 18.785], [9.486, 2.403, 16.298], [8.182, 7.218, 17.54], [10.125, 1.411, 14.479], [1.744, 7.481, 15.58], [5.731, 9.23, 17.936], [4.062, 6.453, 15.965], [0.879, 9.707, 14.052], [8.548, 2.407, 12.444], [2.081, 6.193, 17.031], [10.06, 8.712, 18.219], [5.005, 7.999, 19.046], [5.906, 4.109, 12.781], [10.059, 6.274, 15.363], [5.441, 9.293, 14.758], [6.889, 9.748, 13.766], [2.576, 7.237, 18.378], [0.688, 3.302, 16.403], [3.061, 6.509, 14.264], [6.521, 3.066, 17.862], [4.719, 3.28, 15.211], [6.28, 1.822, 14.004], [5.864, 6.401, 16.483], [7.897, 5.682, 19.647], [8.592, 5.584, 14.416], [10.449, 8.05, 14.555], [9.743, 2.813, 19.972]]}, "structure_after_r2SCAN": {"cell_angstrom": [10.5, 10.5, 30.0], "elements": "Si O O Si Si Si Si O O Si Si O Si O O O O O O Si O O Si O O O O Si O Si O Si O O O O O O Si O O O Si O Si O Si Si O Si O Si Si O O Si O O O O O O O Si O Si O O O O O O O O O O Hf O O O O O O Hf Hf O Hf Hf Hf Hf O Hf O O Hf Hf Hf O O O O O O Hf Hf O O O O O O O Hf O O Hf O O O O O Hf O Hf O O O O O O O Hf O Hf O Hf Hf O O O Hf O Hf Hf Ta O O O Ga O O O Ta O O O O Ta O O O Ta O O O Ga O Ta Ta O", "tags": "11100111110010101000110110011010100010101011100001110010100110110111010111121121121111111211121121112122112111212211122121112212122112112111221111111111111111111111111111", "positions_angstrom": [[1.546, 0.884, 14.002], [4.775, 4.732, 10.409], [3.229, 8.133, 11.194], [3.596, 3.694, 6.431], [5.059, 10.08, 8.25], [5.643, 2.959, 13.608], [9.396, 8.934, 17.252], [9.563, 10.303, 12.212], [8.925, 5.102, 12.581], [1.788, 7.437, 11.418], [6.963, 6.134, 8.018], [6.933, 4.547, 8.308], [9.753, 9.397, 10.892], [4.485, 0.013, 5.04], [4.278, 5.811, 12.707], [4.47, 0.942, 7.554], [2.886, 5.022, 15.05], [0.477, 1.61, 7.698], [4.698, 9.013, 7.103], [1.615, 8.083, 6.889], [3.194, 10.118, 18.336], [10.224, 5.809, 9.157], [4.222, 6.594, 6.383], [10.643, 3.975, 11.119], [8.099, 3.827, 10.427], [10.227, 4.294, 7.04], [6.672, 10.283, 8.417], [4.33, 9.29, 11.014], [4.313, 2.48, 12.854], [5.058, 1.201, 6.037], [9.224, 3.956, 15.057], [3.952, 9.093, 5.639], [9.958, 10.317, 9.536], [4.401, 7.62, 5.103], [2.312, 8.982, 5.68], [0.42, 6.954, 6.817], [3.324, 4.628, 17.712], [8.428, 6.353, 7.315], [4.427, 3.371, 9.534], [5.656, 6.439, 7.126], [0.581, 8.417, 11.02], [4.059, 3.789, 7.978], [3.411, 1.612, 11.843], [3.415, 2.387, 10.396], [7.251, 3.262, 9.203], [4.502, 2.638, 5.586], [7.608, 0.792, 7.518], [0.862, 3.185, 7.515], [8.03, 2.126, 8.389], [6.996, 7.731, 10.71], [1.937, 1.428, 12.497], [0.792, 4.895, 9.978], [9.959, 5.845, 7.556], [2.048, 3.235, 6.414], [8.448, 8.405, 10.781], [10.395, 0.1, 7.951], [6.799, 7.197, 9.207], [1.39, 3.783, 8.941], [3.802, 5.15, 5.782], [4.156, 9.78, 9.501], [4.094, 0.123, 11.895], [8.996, 0.065, 7.089], [1.784, 7.146, 13.064], [5.494, 5.272, 11.77], [0.916, 9.347, 7.69], [9.131, 3.795, 11.665], [5.841, 2.566, 9.597], [4.513, 8.295, 13.844], [6.688, 1.162, 6.202], [1.787, 5.998, 10.654], [2.917, 7.122, 7.298], [6.62, 6.414, 11.596], [7.854, 1.894, 20.138], [2.35, 2.083, 18.161], [0.805, 5.533, 20.001], [7.777, 0.406, 24.869], [6.417, 1.943, 16.326], [2.646, 1.497, 15.024], [9.707, 6.182, 23.229], [9.77, 3.78, 17.692], [10.53, 1.1, 17.439], [10.971, 4.142, 22.488], [5.856, 8.801, 11.169], [8.576, 3.631, 19.299], [10.233, 6.954, 19.056], [7.334, 6.148, 15.004], [4.067, 1.285, 19.041], [6.714, 6.588, 20.05], [1.221, 2.523, 21.525], [6.304, 5.983, 23.738], [10.216, 7.641, 21.048], [6.626, 2.546, 21.822], [5.926, 0.603, 18.072], [4.617, 9.574, 23.697], [8.243, 10.422, 20.176], [0.869, 6.049, 21.964], [8.643, 7.761, 22.523], [1.018, 5.958, 17.663], [4.691, 2.594, 17.477], [5.28, 0.361, 15.51], [7.689, 4.984, 24.713], [6.92, 4.241, 20.277], [1.409, 7.683, 22.993], [6.537, 10.025, 23.678], [3.848, 8.688, 19.78], [7.787, 8.494, 20.726], [8.451, 2.849, 22.779], [4.594, 7.806, 21.397], [7.21, 6.307, 21.978], [4.586, 10.505, 20.679], [3.029, 2.646, 22.614], [9.732, 9.186, 15.693], [3.781, 0.717, 22.441], [7.102, 8.053, 23.849], [1.903, 8.832, 20.243], [3.184, 3.096, 16.07], [4.983, 2.661, 20.372], [7.422, 0.438, 22.062], [5.663, 4.269, 22.716], [10.162, 10.422, 20.258], [4.55, 6.714, 24.241], [3.926, 4.309, 21.587], [9.536, 7.559, 13.416], [1.249, 0.19, 18.802], [9.585, 9.44, 23.14], [10.929, 0.974, 22.584], [8.349, 1.472, 15.855], [9.942, 2.57, 24.818], [8.304, 9.904, 18.078], [2.878, 5.808, 22.206], [5.497, 1.46, 23.265], [1.313, 3.959, 18.607], [6.498, 8.5, 16.235], [9.219, 1.098, 23.699], [4.839, 5.485, 20.134], [11.275, 9.435, 21.887], [9.343, 4.225, 23.914], [6.322, 5.795, 18.014], [2.235, 1.012, 20.494], [2.496, 3.7, 20.269], [3.5, 7.841, 22.996], [2.496, 9.772, 22.745], [8.672, 0.941, 13.617], [5.446, 4.127, 18.72], [10.026, 2.522, 16.243], [8.817, 7.462, 17.578], [10.572, 1.486, 14.482], [2.198, 7.592, 15.514], [6.487, 9.41, 17.854], [4.555, 6.595, 15.876], [1.361, 9.775, 14.017], [8.919, 2.425, 12.424], [2.733, 6.357, 16.979], [10.791, 8.889, 18.117], [5.809, 8.235, 19.015], [6.222, 4.147, 12.685], [10.477, 6.407, 15.348], [5.83, 9.367, 14.65], [7.298, 9.819, 13.704], [3.334, 7.383, 18.308], [1.235, 3.416, 16.336], [3.445, 6.635, 14.158], [7.14, 3.22, 17.798], [5.187, 3.316, 15.16], [6.79, 1.906, 13.967], [6.326, 6.6, 16.417], [8.655, 5.793, 19.556], [9.012, 5.69, 14.369], [10.887, 8.119, 14.501], [10.482, 2.941, 19.933]]}, "run_times": ["melt and quench of 2 cells with the learned potential PET-MAD, 64 runs (170 atoms): 2,412 to 5,219 s each on 4 vCPUs (AMD EPYC, Intel Xeon).", "r²SCAN relaxation, 128 runs (170 atoms): 120 to 754 s each on 16 vCPUs (AMD EPYC, Intel Xeon).", "HSE06 single point, 4 runs (170 atoms): 473 to 785 s each on 16 vCPUs (AMD EPYC, Intel Xeon)."]}